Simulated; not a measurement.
{"formula": "Hg3(AsO4)2", "space_group": "P2_1/c", "property": "band gap", "method": {"name": "HSE06, without phonons or spin–orbit coupling, but for the values that name the coupling", "program": "dft", "known_error": "In our tests on 150 semiconductors to which it gave 1 to 4 eV, HSE06 missed the measured gap by 0.3 eV on average, and was up to about 1 eV too narrow in ionic ones."}, "notes": ["The change that spin–orbit coupling makes to the gap is from HSE06 made self-consistent with it.", "Coordinates of k are in the reciprocal axes of the conventional cell."], "structure": {"cell": {"a": 10.15, "b": 11.781, "c": 6.548, "beta": 100.24}, "sites": [["Hg", "4e", 0.0475, 0.1208, 0.1667], ["Hg", "4e", 0.2989, 0.109, 0.6823], ["Hg", "4e", 0.337, 0.6657, 0.5856], ["As", "4e", 0.0979, 0.6314, 0.9105], ["As", "4e", 0.3957, 0.097, 0.2068], ["O", "4e", 0.0465, 0.2064, 0.5838], ["O", "4e", 0.0861, 0.5561, 0.6851], ["O", "4e", 0.1319, 0.5526, 0.1237], ["O", "4e", 0.2166, 0.728, 0.873], ["O", "4e", 0.2774, 0.0859, 0.9859], ["O", "4e", 0.2969, 0.1475, 0.3735], ["O", "4e", 0.45, 0.5383, 0.7681], ["O", "4e", 0.4798, 0.6857, 0.3105]], "relaxed_in": "r²SCAN", "starting_structure": "a measured one from the Crystallography Open Database"}, "values": {"band_gap_eV": 2.63, "gap_type": "indirect", "valence_top_at": "zone-boundary point k = (0.5, 0, −0.5)", "conduction_bottom_at": "Γ", "least_direct_gap_eV": 2.77, "least_direct_gap_at": "Γ", "band_gap_with_spin_orbit_eV": 2.6, "least_direct_gap_with_spin_orbit_eV": 2.73}, "ground_state": {"method": "r²SCAN", "program": "dft", "energy_above_hull_meV_per_atom": 0, "band_gap_eV": 1.61, "band_gap_with_spin_orbit_eV": 1.58, "magnetic_order": "none"}, "run_times": {"this_property": ["HSE06 single point with band energies, 2 runs (52 atoms): 16 s (6 k-points, bands at 1 k-point) and 40 s (12 k-points, bands at 6 k-points) on 32 vCPUs (AMD EPYC).", "HSE06+SOC single point with band energies (52 atoms, 6 k-points, bands at 1 k-point): 6.2 min on 32 vCPUs (Intel Xeon).", "Together these used 3.8 vCPU-hours."]}}